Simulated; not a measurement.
{"series": "Si(CH3)2(OC(CF3)(CHC(CF3)(O)))* → hfac* + Si(CH3)2* (hfac is hexafluoroacetylacetonate, C5HO2F6), on the clean faces of conductors", "what_changes": "the face", "about": "These values are gathered from the members' own records, and the series may have further members that aren't given here. A pair of members is compared in the methods that have both. The methods disagree on it if two put it in opposite orders, each by more than any stated margin, and it's otherwise too close to tell if one is within that margin. Signs are counted likewise. A percentage is null where the mean size is within the margin. Agreement between methods doesn't show that they're right.", "quantities": [{"quantity": "the reaction's energy, in eV", "methods_and_checks": ["Plane-wave PAW DFT. rev-vdW-DF2 made the structures and vibrations, from starts that learned potentials proposed, and r²SCAN+rVV10, optB88-vdW and RPBE are single points on those structures. optB88-vdW is close kin to rev-vdW-DF2, so their agreement shows little, and RPBE has no dispersion, so it binds large fragments too weakly. A star marks what is adsorbed. Each fragment is alone in its cell on a clean face, where a film that grows is crowded and rough. Energies are electronic, with no zero-point energy unless they say so. Against 9 binding energies of H, O and small molecules on Ru, Rh and Ir, derived from measurements, the mean absolute error was 0.33 eV (29% of the mean size) in rev-vdW-DF2, 0.49 (43%) in r²SCAN+rVV10, 0.33 (29%) in optB88-vdW and 0.29 (25%) in RPBE. In rev-vdW-DF2, all of them were too strong. RPBE's error is mostly that of NH₃ and two alkanes, which it binds too weakly or not at all. In rev-vdW-DF2, 7 differences between them of over 0.2 eV (0.61 on average) were 25% off, and 100% had the right sign. So rev-vdW-DF2 missed our pass mark (0.2 eV and 25%, with differences under 50% off and 85% right in sign). Trends between faces are barely tested. No measured case had a halogen, a precursor or a large ligand, or was on Mo or a compound."], "members": [{"member": "Cu(111)", "rev-vdW-DF2": 0.61, "r²SCAN+rVV10": 0.77, "optB88-vdW": 0.62, "RPBE": -0.22}, {"member": "Ir(111)", "rev-vdW-DF2": 0.29, "r²SCAN+rVV10": 0.25, "optB88-vdW": 0.41, "RPBE": 0.18}, {"member": "Ru(0001)", "rev-vdW-DF2": 0.08, "r²SCAN+rVV10": 0.03, "optB88-vdW": 0.17, "RPBE": -0.11}], "agreement": {"margin": 0.05, "all methods but RPBE": {"on_each_member's_sign": {"agree": 2, "disagree": 0, "too_close_to_tell": 1}, "on_each_pair's_order": {"agree": 3, "disagree": 0}}, "all methods": {"on_each_member's_sign": {"agree": 1, "disagree": 2}, "on_each_pair's_order": {"agree": 1, "disagree": 2}}, "r²SCAN+rVV10 against rev-vdW-DF2": {"on_each_member's_sign": {"agree": 2, "disagree": 0, "too_close_to_tell": 1}, "on_each_pair's_order": {"agree": 3, "disagree": 0}, "mean_difference": 0.0233, "mean_absolute_difference_as_percent_of_the_mean_size": 25.5, "mean_absolute_difference_in_changes_between_members_as_percent_of_their_mean_size": 39.6}, "optB88-vdW against rev-vdW-DF2": {"on_each_member's_sign": {"agree": 3, "disagree": 0}, "on_each_pair's_order": {"agree": 3, "disagree": 0}, "mean_difference": 0.0733, "mean_absolute_difference_as_percent_of_the_mean_size": 22.4, "mean_absolute_difference_in_changes_between_members_as_percent_of_their_mean_size": 20.8}, "RPBE against rev-vdW-DF2": {"on_each_member's_sign": {"agree": 1, "disagree": 2}, "on_each_pair's_order": {"agree": 1, "disagree": 2}, "mean_difference": -0.377, "mean_absolute_difference_as_percent_of_the_mean_size": 115.3, "mean_absolute_difference_in_changes_between_members_as_percent_of_their_mean_size": 135.8}}}, {"quantity": "the barrier, as the rise from the reactants to the highest of them, the top and the products, in eV", "methods_and_checks": ["Plane-wave PAW DFT. rev-vdW-DF2 made the structures and vibrations, from starts that learned potentials proposed, and r²SCAN+rVV10, optB88-vdW and RPBE are single points on those structures. optB88-vdW is close kin to rev-vdW-DF2, so their agreement shows little, and RPBE has no dispersion, so it binds large fragments too weakly. A star marks what is adsorbed. Each fragment is alone in its cell on a clean face, where a film that grows is crowded and rough. Energies are electronic, with no zero-point energy unless they say so. Against 15 barriers of small molecules on Ru, Rh, Ir and NiAl, derived from measurements (three are those of functionals that match molecular beams, one of them RPBE), the mean absolute error was 0.41 eV (46% of the mean size) in rev-vdW-DF2, 0.50 (55%) in r²SCAN+rVV10, 0.35 (39%) in optB88-vdW and 0.16 (18%) in RPBE. On average rev-vdW-DF2 put the 7 from the gas 0.56 eV (77%) too low, the 5 splittings on the surface 0.29 eV (31%) too low and the 3 recombinations 0.28 eV (22%) too high. In rev-vdW-DF2, 29 differences between them of over 0.2 eV (0.87 on average) were 58% off, and 86% had the right sign. So rev-vdW-DF2 missed our pass mark (0.2 eV and 25%, with differences under 50% off and 85% right in sign). RPBE met it. Trends between faces are barely tested. No measured case had a halogen, a precursor or a large ligand, or was on Mo or a silicide."], "members": [{"member": "Cu(111)", "rev-vdW-DF2": 0.61, "r²SCAN+rVV10": 0.83, "optB88-vdW": 0.62, "RPBE": 0.0}, {"member": "Ir(111)", "rev-vdW-DF2": 0.68, "r²SCAN+rVV10": 0.84, "optB88-vdW": 0.68, "RPBE": 0.42}, {"member": "Ru(0001)", "rev-vdW-DF2": 0.43, "r²SCAN+rVV10": 0.44, "optB88-vdW": 0.44, "RPBE": 0.37}], "agreement": {"margin": 0.05, "all methods but RPBE": {"on_each_member's_sign": {"agree": 3, "disagree": 0}, "on_each_pair's_order": {"agree": 2, "disagree": 0, "too_close_to_tell": 1}}, "all methods": {"on_each_member's_sign": {"agree": 2, "disagree": 0, "too_close_to_tell": 1}, "on_each_pair's_order": {"agree": 0, "disagree": 1, "too_close_to_tell": 2}}, "r²SCAN+rVV10 against rev-vdW-DF2": {"on_each_member's_sign": {"agree": 3, "disagree": 0}, "on_each_pair's_order": {"agree": 2, "disagree": 0, "too_close_to_tell": 1}, "mean_difference": 0.13, "mean_absolute_difference_as_percent_of_the_mean_size": 22.7, "mean_absolute_difference_in_changes_between_members_as_percent_of_their_mean_size": 84.0}, "optB88-vdW against rev-vdW-DF2": {"on_each_member's_sign": {"agree": 3, "disagree": 0}, "on_each_pair's_order": {"agree": 3, "disagree": 0}, "mean_difference": 0.00667, "mean_absolute_difference_as_percent_of_the_mean_size": 1.2, "mean_absolute_difference_in_changes_between_members_as_percent_of_their_mean_size": 4.0}, "RPBE against rev-vdW-DF2": {"on_each_member's_sign": {"agree": 2, "disagree": 0, "too_close_to_tell": 1}, "on_each_pair's_order": {"agree": 1, "disagree": 1, "too_close_to_tell": 1}, "mean_difference": -0.31, "mean_absolute_difference_as_percent_of_the_mean_size": 54.1, "mean_absolute_difference_in_changes_between_members_as_percent_of_their_mean_size": 220.0}}}]}